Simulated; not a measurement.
{"formula": "Ba3Pd4As4", "space_group": "C2/m", "property": "band gap", "method": {"name": "HSE06, without phonons or spin–orbit coupling", "program": "dft", "known_error": "In our tests HSE06 closed several narrow gaps, of up to 0.3 eV, and an optical one of 0.75 eV. A zero can also be false where the real crystal has a lower symmetry."}, "structure": {"cell": {"a": 25.554, "b": 4.463, "c": 4.639, "beta": 100.32}, "sites": [["Ba", "2a", 0, 0, 0], ["Ba", "4i", 0.3514, 0, 0.8533], ["Pd", "4i", 0.1, 0, 0.5946], ["Pd", "4i", 0.249, 0, 0.218], ["As", "4i", 0.2007, 0, 0.6842], ["As", "4i", 0.4485, 0, 0.4483]], "relaxed_in": "r²SCAN", "starting_structure": "a calculated one from the Alexandria database"}, "values": {"band_gap_eV": 0.0}, "ground_state": {"method": "r²SCAN", "program": "dft", "energy_above_hull_meV_per_atom": 14, "band_gap_eV": 0.0, "magnetic_order": "none"}, "notes_on_the_results": {"notes": ["The remaining notes are on the crystal's structure and ground state.", "Another structure of this formula, one built by analogy with a form of Sr₃Pd₄As₄, in space group Pmmm, lies 14 meV per atom below the crystal."]}, "run_times": {"this_property": ["HSE06 single point with band energies (11 atoms, 60 k-points, bands at 7 k-points): 22 s on 16 vCPUs (AMD EPYC)."]}}